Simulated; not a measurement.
{"formula": "SiC", "space_group": "P3m1", "property": "second-order optical susceptibility", "method": {"name": "r²SCAN perturbation theory to third order, for the electrons at low frequency with the ions held", "program": "The DFT code, with our own scripts for the figures over directions", "known_error": "In our tests on 17 crystals with gaps over 1.5 eV in r²SCAN, a main entry was typically 15% from the one measured with infrared light and at worst 3 times it, in NaNO₂, and small entries were far rougher."}, "notes": ["The response has local fields but no excitons, and keeps r²SCAN's own gap, which is about 2.7 eV on its k-mesh, though a mesh can miss the band edges.", "d is half of χ⁽²⁾, in Voigt's notation with x along a and z along c. Symmetry, and Kleinman's at low frequency, gives the entries that aren't listed, and all change sign in the inverted crystal.", "A powder's d is Kurtz and Perry's root mean square over orientations, which ignores phase matching. The largest d is a size, without its sign.", "Miller's ratio is the powder's d over the cube of the mean linear susceptibility.", "The remaining notes are on the crystal's structure and ground state.", "The gap in r²SCAN is typically 20 to 30% too narrow, by our tests."], "values": {"powder_d_pm_per_V": 5.88, "largest_d_with_pump_and_harmonic_polarised_alike_pm_per_V": 9.39, "light_polarised_for_that_d": "along c", "d_pm_per_V": {"d33": 9.39, "d31": -5.76, "d22": 0.0}, "refractive_indices_for_light_polarised": {"across c": 2.557, "along c": 2.603}, "miller_ratio_pm_per_V": 0.033}, "measured": ["Measured on SiC (phase not stated): refractive index 2.68 (at 496 nm, in the basal plane).", "Measured on SiC (6H, P63mc): refractive index 2.69 (at 589 nm, along c).", "Measured on SiC (P63mc): refractive index 2.648 (at 546.1 nm, in the basal plane, minimum deviation).", "Measured on SiC (6H, P63mc): refractive index 2.68 (at 620 nm, along c, 293 K).", "Measured on SiC (moissanite, hexagonal, P63mc): refractive index 2.65 (single crystal, at 589 nm, in the basal plane)."], "structure": {"cell": {"a": 3.078, "c": 45.335}, "sites": [["Si", "1a", 0, 0, 0], ["Si", "1a", 0, 0, 0.1111], ["Si", "1a", 0, 0, 0.2223], ["Si", "1a", 0, 0, 0.3334], ["Si", "1a", 0, 0, 0.4445], ["Si", "1a", 0, 0, 0.5556], ["Si", "1a", 0, 0, 0.6668], ["Si", "1a", 0, 0, 0.7779], ["Si", "1b", "1/3", "2/3", 0.0556], ["Si", "1b", "1/3", "2/3", 0.2778], ["Si", "1b", "1/3", "2/3", 0.5001], ["Si", "1b", "1/3", "2/3", 0.7224], ["Si", "1b", "1/3", "2/3", 0.889], ["Si", "1c", "2/3", "1/3", 0.1667], ["Si", "1c", "2/3", "1/3", 0.389], ["Si", "1c", "2/3", "1/3", 0.6112], ["Si", "1c", "2/3", "1/3", 0.8334], ["Si", "1c", "2/3", "1/3", 0.9445], ["C", "1a", 0, 0, 0.0417], ["C", "1a", 0, 0, 0.1528], ["C", "1a", 0, 0, 0.2639], ["C", "1a", 0, 0, 0.375], ["C", "1a", 0, 0, 0.4862], ["C", "1a", 0, 0, 0.5973], ["C", "1a", 0, 0, 0.7084], ["C", "1a", 0, 0, 0.8196], ["C", "1b", "1/3", "2/3", 0.0974], ["C", "1b", "1/3", "2/3", 0.3196], ["C", "1b", "1/3", "2/3", 0.5419], ["C", "1b", "1/3", "2/3", 0.7641], ["C", "1b", "1/3", "2/3", 0.9308], ["C", "1c", "2/3", "1/3", 0.2085], ["C", "1c", "2/3", "1/3", 0.4308], ["C", "1c", "2/3", "1/3", 0.653], ["C", "1c", "2/3", "1/3", 0.8751], ["C", "1c", "2/3", "1/3", 0.9862]], "relaxed_in": "r²SCAN", "starting_structure": "a calculated one from the Materials Project"}, "ground_state": {"method": "r²SCAN", "program": "dft", "energy_above_hull_meV_per_atom": 0, "magnetic_order": "none"}, "run_times": {"this_property": ["r²SCAN DFPT Raman tensors and χ⁽²⁾ with their ground state (36 atoms, 25 k-points, 121-point k-mesh for the density and further k-points of its own for the field's response): 3.2 min on 16 vCPUs (AMD EPYC)."]}}